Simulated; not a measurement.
{"formula": "Li2PaNpN4", "space_group": "I-4m2", "property": "refractive index and optical absorption", "method": {"name": "r²SCAN by independent particles, moved to HSE06's gap, without excitons, local fields, phonons or spin–orbit coupling", "program": "dft", "known_error": "We have no test on magnets, and in our tests on 54 other crystals with direct gaps over 1.2 eV, it missed the refractive index measured below the gap by 3% on average."}, "notes": ["Spin–orbit coupling, which is left out, splits a partly filled f shell, and may change the gap and this spectrum markedly.", "The onsets share the error of HSE06's gap. We have no test on such magnets, and in our tests on four magnetic dioxides of actinides HSE06 missed the measured gap by 0.3 eV on average.", "The remaining notes are on the crystal's structure and ground state.", "Few compounds of Pa have been made, so a missing competing phase is likelier than usual.", "A partly filled 5f shell has several states in r²SCAN, and a calculation can end in one that is up to 0.1 eV per atom above the lowest, with another gap and another ranking of the magnetic orders.", "The ground state's moments on neptunium are the spins alone, without the orbital moments that spin–orbit coupling brings. The real moments on neptunium, and their order, may be quite different, or they may vanish.", "r²SCAN puts the filled 5f levels of neptunium too high and the empty ones too low, so the real gap may be much wider than r²SCAN's.", "The ground state's two gaps alone don't show whether spin–orbit coupling has inverted the bands.", "With spin–orbit coupling a gap in r²SCAN is usually too narrow, unless the bands are inverted, so it needn't be nearer the real one than the gap without.", "r²SCAN can choose the wrong magnetic order, or give one to a crystal that really has none."], "caution": "Some of these results are doubtful; see the notes after them.", "values": {"refractive_index_at_long_wavelengths": 2.72, "electronic_permittivity": 7.42, "refractive_index_at_589_nm": 3.06, "refractive_index_at_589_nm_by_polarisation": {"across c": 3.13, "along c": 2.92}, "birefringence_at_long_wavelengths": 0.141, "birefringence_at_589_nm": 0.261, "abbe_number": null, "onset_of_direct_absorption_at_1_per_μm_eV": 2.15, "onset_above_band_gap_eV": 0.02, "onset_of_direct_absorption_at_10_per_μm_eV": 3.07, "direct_absorption_at_589_nm_per_μm": 0, "efficiency_of_an_ideal_solar_cell_0.5_μm_thick_by_direct_absorption_percent": 19.2}, "structure": {"cell": {"a": 4.35, "c": 11.398}, "sites": [["Li", "2a", 0, 0, 0], ["Li", "2c", 0, 0.5, 0.25], ["Pa", "2b", 0, 0, 0.5], ["Np", "2d", 0, 0.5, 0.75], ["N", "4e", 0, 0, 0.2865], ["N", "4f", 0, 0.5, 0.5439]], "relaxed_in": "r²SCAN", "starting_structure": "a calculated one from the Alexandria database"}, "ground_state": {"method": "r²SCAN", "program": "dft", "energy_above_hull_meV_per_atom": 18, "magnetic_order": "antiferromagnetic"}, "notes_on_the_results": {"notes": ["Every transition is moved up by 1.32 eV, which makes the least direct gap 2.13 eV, as in HSE06. That is also its band gap.", "The transition across r²SCAN's least direct gap is forbidden or nearly so: its Kane energy 2|p|²/m is under 0.01 eV. The first transition at that point whose mean Kane energy is 1 eV or more lies 2.50 eV higher.", "Some polarisation reaches 1 per μm at 2.13 eV, and at 2.26 eV all of them do, a spread of 0.13 eV. By axis, it is first reached at 2.14 eV across c and 2.26 eV along c.", "Up to 9 eV, the mean ε₂, smoothed by 0.1 eV, has a peak of 8.3 at 5.7 eV.", "The mean index rises by 0.1504 from 656 to 486 nm, for an Abbe number of 13.8, which doesn't count, since the crystal absorbs at or near those wavelengths.", "Sunlight (AM1.5G) offers 12.0 mA/cm² above the band gap of 2.13 eV, of which a film 500 nm thick on a mirror, with no reflection at its front, absorbs 11.4. With only the radiative loss of a perfect absorber with that gap, a film's efficiency would be 19.2%. That is as uncertain as the absorption near the edge.", "The shift exceeds the gap that it corrects, so the strength of the absorption near the edge is uncertain. Where that absorption is strong, the index is uncertain too, even at long wavelengths. In a magnet one shift for all transitions is crude, and those within an ion's own shell, which colour many such crystals, are missing. With Pa and Np, spin–orbit coupling could lower the edge by anything from almost nothing to about 1.2 eV, and no value from this spectrum is corrected for that. If p, d or f levels of Pa and Np form a band edge, spin–orbit coupling mixes them, which can brighten a weak or forbidden transition, though not one that parity forbids, and can shrink the spread between polarisations. r²SCAN misplaces the f levels of Pa and Np, so the transitions from or to them are unreliable.", "The order of its spins splits polarisations that the given structure makes alike, so the spread of the onsets is unsure, and the birefringence may owe something to that order."]}, "run_times": {"this_property": ["HSE06 single point with band energies, 2 runs (16 atoms, 36 k-points, bands at 4 k-points, spin-polarised): 4.0 to 7.2 min each on 16 vCPUs (Intel Xeon).", "PBEsol+U single point, 2 runs (16 atoms, 3×3×3 k-mesh, spin-polarised): 25 to 28 s each on 4 vCPUs (Intel Xeon).", "PBEsol+U search for the lowest filling of the orbitals (16 atoms, 3×3×3 k-mesh, spin-polarised, light settings): 62 s on 4 vCPUs (Intel Xeon).", "r²SCAN single point with independent-particle optics, 2 runs (16 atoms, 200 k-points, spin-polarised): 58 s (1 k-point for the optics, 69 empty bands) and 5.5 min (96 empty bands, k·p interpolation between the k-points) on 16 vCPUs.", "Together these used 4.9 vCPU-hours."]}}